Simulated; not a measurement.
{"title": "Hydrogen abstraction by a radical, on α-cristobalite SiO₂(101) with 4.9 single silanols per nm²: first GaEt₃ binds at O–H and loses Et as C₂H₆; and in this step the radical O takes a hydrogen from the grafted group's Et", "sort": "hydrogen abstraction by a radical", "process": "Steps of this sort occur in a plasma's half-cycle of atomic layer deposition. These molecules and this surface are one of many combinations that were calculated for comparison, and need not be a working process.", "equation": "O–GaEt₂* + O → O–GaEt(CH₂CH₂)* + OH", "notation": "A star marks what is bound to the surface. The atoms before a grafted atom count the surface's hydrogens that its ligands have taken, and it may be bonded to more. Et is ethyl.", "surface": "α-cristobalite SiO₂(101) with 4.9 single silanols per nm², carrying the product of O–H* + GaEt₃ → O–GaEt₂* + C₂H₆. Its Ga atom is bonded to one O and one OH of the face's own", "molecules": ["GaEt₃, triethylgallium (TEGa)", "O, oxygen atom"], "series": [{"series": "on several surfaces: first GaEt₃ binds at X–H and loses Et as C₂H₆; and in this step the radical O takes a hydrogen from the grafted group's Et", "what_changes": "the surface", "here": "α-cristobalite SiO₂(101) with 4.9 single silanols per nm²"}, {"series": "on α-cristobalite SiO₂(101) with 4.9 single silanols per nm²: first MEt₃ binds at O–H and loses Et as C₂H₆; and in this step the radical O takes a hydrogen from the grafted group's Et", "what_changes": "the central atom M", "here": "Ga"}, {"series": "on α-cristobalite SiO₂(101) with 4.9 single silanols per nm²: first GaL₃ binds at O–H and loses L as HL; and in this step the radical O takes a hydrogen from the grafted group's L", "what_changes": "the ligand L", "here": "Et"}, {"series": "on α-cristobalite SiO₂(101) with 4.9 single silanols per nm²: first GaEt₃ binds at O–H and loses Et as C₂H₆; and in this step the radical R takes a hydrogen from the grafted group's Et", "what_changes": "the radical R", "here": "O"}], "method": {"slab": "The slab was cut from the bulk crystal, with two sheets of tetrahedra. Its lowest layers are held at the bulk's places, and their cut bonds are capped with H. Its top was annealed with the learned potential PET-MAD-S 1.6, and r²SCAN+rVV10 then chose among several forms. The cell has r²SCAN+rVV10's own lattice constants. For this record DFT relaxed all but the 40 held atoms of the slab's 126 (GaSi₃₂C₄H₂₅O₆₄), in a periodic cell of 12.86 by 12.86 Å at 99° (1.63 nm²) that is 25 Å high. Any DFT that went into making the slab beforehand, as for its lattice constants, was done in our DFT code, another plane-wave PAW code.", "dft": "Plane-wave PAW DFT in VASP 6.6.1, with a cutoff of 500 eV, the Γ point alone, Gaussian smearing of 0.01 eV and a dipole correction. Each gas is one molecule in a box, at the same cutoff. The PAW datasets are VASP's C_GW_new, Ga_d, H_GW, O_GW_new and Si, whose projectors are applied in real space on slabs. Structures were converged on r²SCAN+rVV10's own forces, to 0.03 eV/Å unless a doubt says otherwise, by our optimiser, in which a learned potential only chooses the next point. Each energy is then a single point from a fresh start, with its total moment held at a whole number. Where a closed shell on a slab had orbitals that polarise easily, or a narrow gap, a start with opposed moments was tried too, and a triplet if that won, if the gap was narrow or, in r²SCAN+rVV10, if one atom had filled and empty levels close together. A molecule with a small gap was tried at other total moments. Other methods began from r²SCAN+rVV10's moments, and on a slab kept an open shell's total. The lowest state is given, and that search can miss a lower one. The values in HSE06-D3(BJ), rev-vdW-DF2 and RPBE are such single points on r²SCAN+rVV10's structures, and not those methods' own minima or saddles. RPBE has no dispersion term, so can put a state that dispersion binds, as it does a large adsorbed molecule, far too high. Short launches in RPBE start each run, seed its spins, and print the charges of r²SCAN+rVV10's orbitals, which they then hold still. Their energies and forces, of which VASP can warn, aren't used.", "search": "The radical was set down by rule at the 2 most open sites, and the path was sought in DFT from there. A wider search, with a learned potential, gave no path that DFT followed without other bonds changing. Another path, or another reaction altogether, may exist.", "zero_point_terms": "They are harmonic, from the vibrations of 8 atoms at and around the reacting bonds, with all the others held. Each is for r²SCAN+rVV10's own states, and needn't suit a method whose value is between others. DFT's are from central differences of 0.03 Å, which soften the turning of an X–H, so that a free H₂'s or HF's reads up to about 200i cm⁻¹. "}, "known_errors": ["This sort of step hasn't been checked against measurements. Where 17 of our saddles' energies from the gas were set against experiments, mostly for small molecules on silicon and metals, r²SCAN+rVV10 was off by 0.38 eV on average (70% of their mean size), and too low in 16. On the same structures the error was 0.30 eV (55%) in rev-vdW-DF2, 0.28 eV (51%) in RPBE. These checks, and any counts of repeated searches, are from calculations in our DFT code, another code. On our DFT code's structures for 81 cases, VASP's barriers and energies differed from that code's by a mean 0.016 eV in r²SCAN+rVV10 (1.4% of their mean size), by 0.009 eV or less in HSE06-D3(BJ) and RPBE (under 1%), and by 0.031 eV in rev-vdW-DF2 (3%). In the 38 quickest of 64 cases that were repeated whole, r²SCAN+rVV10's values differed by a median 0.013 eV (1%). But three of those searches ended with another path or site, and had values up to fourfold, or 1.5 eV, apart.", "In our DFT code, a finer k-mesh moved barriers and reaction energies by under 0.01 eV on average (under 1%), and by 0.17 eV at most.", "Energies are electronic ones, extrapolated to no smearing, with no zero-point, thermal or entropy terms and no spin–orbit coupling. They hold for this slab and coverage, and the slab's size wasn't varied for this case."], "reacting_bonds": {"where_the_product's_search_began": "from a CH₃ bonded to one C", "bonds_to_form": ["O127–H115"], "bonds_to_break": ["C113–H115"]}, "outcome": "No path for this step was found, so the barrier is unknown. One search ended thus: “The search hadn't ended after 94 DFT calculations.” The product is the lowest that a separate search with the potential found, relaxed by DFT.", "values": [{"quantity": "barrier", "definition": "No path was found.", "eV": null}, {"quantity": "reaction energy", "definition": "The energy of the products apart less that of the reactants apart. It's negative where the step releases energy.", "eV": {"r²SCAN+rVV10": -0.44, "HSE06-D3(BJ)": -0.26, "rev-vdW-DF2": -0.43, "RPBE": -0.54}, "agreement": "The slab's 3 methods with dispersion agree on the sign, and span 0.18 eV, or 41% of r²SCAN+rVV10's value. RPBE, without dispersion, has the same sign as r²SCAN+rVV10.", "zero_point_term_to_add_eV": {"r²SCAN+rVV10": -0.16}}], "notes": ["HSE06-D3(BJ)'s exact exchange is on VASP's coarser grid (PRECFOCK = Fast). "], "states": {"about": "All of these are r²SCAN+rVV10's, unless a key names another method. An atom's number is its place in the cell, and a bonded neighbour is any atom within about 1.3 times the sum of the covalent radii, which at a saddle can be a mere contact. Stiff vibrations are the harmonic ones above 1300 cm⁻¹, of the atoms around the reacting bonds alone. An atom's moment is that within its Voronoi cell. A slab's gap and edges are those of the whole thin slab at its k-points, surface states and underside included, so they aren't the material's own. Where a molecule has no bound empty level, its LUMO is a state of its box. The dipole is the whole cell's, and is positive where its positive end is on top. Bader's charges are from VASP's smooth valence density, in basins that critic2 found, and in tests lay up to 0.23 e from those of our DFT code (about 6% of Si's, and 10% of H's). ", "in_order": [{"state": "the surface before the step", "is": "a minimum", "lengths_Å": {"C113–H115": 1.09}, "bonded_neighbours_Å": {"C113": "H115 1.09, H117 1.09, H116 1.09, C114 1.53", "H115": "C113 1.09"}, "bader_charges_e": {"C113": 0.11, "H115": -0.03}, "gap_eV": {"r²SCAN+rVV10": 4.67, "HSE06-D3(BJ)": 5.45}, "band_edges_from_the_vacuum_eV": {"r²SCAN+rVV10": {"highest_filled": -6.14, "lowest_empty": -1.47}, "HSE06-D3(BJ)": {"highest_filled": -6.72, "lowest_empty": -1.28}}, "dipole_e_Å": 0.04}, {"state": "the arriving gas", "is": "an atom of O", "bonded_neighbours_Å": {"O127": "none"}, "bader_charges_e": {"O127": 0.0}, "moments_muB": {"molecule": 2.0, "O127": 2.0}}, {"state": "the surface after the step", "is": "a minimum", "stiff_vibrations_per_cm": [1422, 1461, 3047, 3120, 3131, 3232], "bonded_neighbours_Å": {"C113": "H117 1.08, H116 1.08, C114 1.46"}, "bader_charges_e": {"C113": -0.11}, "moments_muB": {"cell": 1.0, "C113": 0.62}, "gap_eV": {"r²SCAN+rVV10": 2.29, "HSE06-D3(BJ)": 2.91}, "band_edges_from_the_vacuum_eV": {"r²SCAN+rVV10": {"highest_filled": -4.27, "lowest_empty": -1.98}, "HSE06-D3(BJ)": {"highest_filled": -4.7, "lowest_empty": -1.8}}, "dipole_e_Å": 0.03}, {"state": "the leaving gas", "is": "a molecule of HO", "lengths_Å": {"O127–H115": 0.97}, "stiff_vibrations_per_cm": [3691], "bonded_neighbours_Å": {"H115": "O127 0.97", "O127": "H115 0.97"}, "bader_charges_e": {"H115": 0.61, "O127": -0.61}, "moments_muB": {"molecule": 1.0, "O127": 0.95}, "homo_lumo_gap_eV": {"r²SCAN+rVV10": 2.33, "HSE06-D3(BJ)": 4.09}}]}, "structures": {"about": "Positions in Å of the reacting groups and the atoms that hold them, with the vacuum along +z. The slab is periodic in its plane, so two bonded atoms may be printed a cell apart. The minima and saddles are r²SCAN+rVV10's.", "the surface before the step": "C113 1.20 8.94 15.92; C114 2.64 9.43 15.71; H115 0.60 9.05 15.01; H116 1.18 7.88 16.19; H117 0.69 9.49 16.71", "the surface after the step": "C113 1.25 9.35 16.41; C114 2.57 9.36 15.78; H116 0.35 9.18 15.82; H117 1.12 9.62 17.45"}, "run_times": ["search for the lowest product with the learned potential PET-MAD and D3(BJ), 2 runs (127 to 134 atoms): 518 to 920 s each on 16 vCPUs (AMD EPYC).", "first guesses at the step's saddles with the learned potential PET-MAD and D3(BJ) (134 atoms): 637 s on 16 vCPUs (AMD EPYC).", "relaxations with a learned potential, and not DFT (126 atoms): 57 s on one shared H100.", "checks of the proposed structures with the learned potential PET-MAD and D3(BJ) (134 atoms): 56 s on 8 vCPUs (AMD EPYC).", "r²SCAN+rVV10 relaxation in VASP, with the learned potential PET-MAD choosing the steps, 10 runs (112 to 126 atoms): 327 to 2,956 s each on 32 vCPUs (AMD EPYC, Intel Xeon).", "r²SCAN+rVV10 single point in VASP, after a rough start in RPBE, 10 runs (112 to 126 atoms): 256 to 643 s each on 32 vCPUs (AMD EPYC, Intel Xeon).", "r²SCAN+rVV10 relaxation of a molecule in VASP, with the learned potential PET-MAD choosing the steps, 4 runs (1 to 22 atoms): 120 to 7,018 s each on 8 vCPUs (AMD EPYC).", "r²SCAN+rVV10 single point of a molecule in VASP, after a rough start in RPBE, 3 runs (1 to 22 atoms): 275 to 421 s each on 8 vCPUs (AMD EPYC).", "r²SCAN+rVV10 search for saddles and their ends in VASP, with the learned potential PET-MAD choosing the steps (127 atoms): 86,748 s on 32 vCPUs (AMD EPYC).", "rev-vdW-DF2 single point of a molecule in VASP, after a rough start in RPBE, 2 runs (1 to 2 atoms): 146 to 205 s each on 8 vCPUs (AMD EPYC).", "RPBE single point of a molecule in VASP, after a rough start in RPBE, 2 runs (1 to 2 atoms): 105 to 118 s each on 8 vCPUs (AMD EPYC).", "HSE06-D3(BJ) single point of a molecule in VASP, after a rough start in RPBE, 2 runs (1 to 2 atoms): 68 to 144 s each on 8 vCPUs (AMD EPYC).", "rev-vdW-DF2 single point in VASP, after a rough start in RPBE, 2 runs (125 to 126 atoms): 353 to 479 s each on 16 vCPUs (AMD EPYC, Intel Xeon).", "RPBE single point in VASP, after a rough start in RPBE, 2 runs (125 to 126 atoms): 216 to 390 s each on 16 vCPUs (AMD EPYC).", "HSE06-D3(BJ) single point in VASP, after a rough start in RPBE, 2 runs (125 to 126 atoms): 555 to 894 s each on 32 vCPUs (AMD EPYC).", "r²SCAN+rVV10 force constants by finite differences in VASP, 2 runs (125 to 126 atoms): 3,421 to 6,295 s each on 32 vCPUs (AMD EPYC, Intel Xeon).", "r²SCAN+rVV10 force constants by finite differences in VASP, 2 runs (1 to 2 atoms): 680 to 933 s each on 8 vCPUs (AMD EPYC).", "search for the step's paths with the learned potential PET-MAD and D3(BJ) (127 atoms): 5,683 s on 16 vCPUs (AMD EPYC)."]}